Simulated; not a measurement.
{"formula": "Ca3LaBi3", "space_group": "P2_13", "property": "spin–orbit splittings at the band edges", "method": {"name": "r²SCAN with spin–orbit coupling", "program": "dft", "known_error": "In our tests on 11 semiconductors with no atom heavier than tellurium, r²SCAN's split-off energies were typically 5% under the measured ones (in Carrier and Wei, arXiv:cond-mat/0403409), while its gaps are usually too narrow, and its spin splittings have had only one test against measurement (Sakano et al., arXiv:1205.3005)."}, "notes": ["The bands, and so the gap, were made self-consistent with spin–orbit coupling, with no atom moved.", "Coordinates of k are in the reciprocal axes of the conventional cell.", "The remaining notes are on the crystal's structure and ground state.", "The ground state's band edges weren't searched for again with spin–orbit coupling, so its gap with that may be too wide. The ground state's two gaps alone don't show whether spin–orbit coupling has inverted the bands.", "Without spin–orbit coupling, the gap in r²SCAN+rVV10 of a compound of Pb, Bi or Po can be far wider than the real one, as it is in PbTe and Bi₂Te₃.", "With spin–orbit coupling a gap in r²SCAN+rVV10 is usually too narrow, unless the bands are inverted, so it needn't be nearer the real one than the gap without."], "caution": "Some of these results are doubtful; see the notes after them.", "values": {"r²SCAN_gap_without_the_coupling_eV": 0.95, "r²SCAN_gap_with_the_coupling_eV": 0.47, "valence_top_at": "Γ", "conduction_bottom_at": "near k = (0.25, 0, 0.17)", "valence_spin_splitting_meV": 0, "conduction_spin_splitting_meV": 27}, "structure": {"cell": {"a": 9.691}, "sites": [["Ca", "4a", 0.0712, 0.0712, 0.0712], ["Ca", "4a", 0.5744, 0.5744, 0.5744], ["Ca", "4a", 0.8209, 0.8209, 0.8209], ["La", "4a", 0.3189, 0.3189, 0.3189], ["Bi", "12b", 0.0025, 0.7496, 0.123]], "relaxed_in": "r²SCAN+rVV10", "starting_structure": "a guess, made by putting other elements into another crystal's structure, and relaxing or resizing it with learned potentials"}, "ground_state": {"method": "r²SCAN+rVV10", "program": "dft", "energy_above_hull_meV_per_atom": 0, "magnetic_order": "none"}, "notes_on_the_results": {"notes": ["In so narrow a gap the coupling may have inverted the bands, which this calculation doesn't check.", "Without the coupling, the valence edge at Γ is a threefold level. With it, the second pair of levels there lies under 1 meV lower than the first, and the third 1.12 eV lower. The closest fit to one threefold level has a split-off energy of 1.12 eV. That doesn't count as a value, since without the coupling another level lies 910 meV lower, and the coupling here may be strong enough to mingle the two.", "Without the coupling, the conduction edge isn't a threefold level that lies clear of the other bands, so it gets no split-off energy.", "Spins at the valence edge: the band's two branches lie within 1 meV of each other. At Γ the level is fourfold, or nearly, so no one linear coefficient describes it. In the directions that were tried, a step of 0.004 Å⁻¹ parts the two levels nearest the gap as an α of up to 0.06 eV Å would, which doesn't count.", "Spins at the conduction edge: the band's two branches lie 27 meV apart. The edge lies 0.195 Å⁻¹ from Γ, where time reversal makes them meet, and 6.4 meV lower than the band there. At Γ the level is fourfold, or nearly, so no one linear coefficient describes it."]}, "run_times": {"this_property": ["r²SCAN single point, 2 runs (28 atoms): 24 s (3×3×3 k-mesh) and 52 s (54 k-points) on 4 vCPUs (AMD EPYC).", "r²SCAN single point with band energies, 2 runs (28 atoms, 32 k-points): 23 s (bands at 9 k-points) and 24 s (bands at 16 k-points) on 16 vCPUs (AMD EPYC).", "r²SCAN+SOC single point with band energies (28 atoms, 3×3×3 k-mesh, with a search for the band edges over many further k-points): 4.8 min on 16 vCPUs (AMD EPYC).", "Together these used 94 vCPU-minutes."]}}